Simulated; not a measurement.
{"formula": "Rb2S3", "space_group": "Cmc2_1", "property": "Pockels effect", "method": {"name": "r²SCAN perturbation theory for χ⁽²⁾, the Raman tensors and the Born charges, and r²SCAN+rVV10 finite displacements for the vibrations at Γ, in a clamped cell at 0 K and at low optical frequency", "program": "The DFT code, with our own scripts for combining those by Veithen, Gonze and Ghosez's formula", "known_error": "In our tests on ten bulk crystals with gaps over 1.5 eV in r²SCAN, a main entry was typically 16% from the measured one and 0.6 to 1.3 times it, but three or four times off against films of AlN and GaN, and other entries were rougher."}, "notes": ["r is in Voigt's notation, with x, y and z along a, b and c. Symmetry gives the entries that aren't listed, and all change sign in the inverted crystal.", "Each largest value is over all polarisations of the light and directions of the field. The field's sense, which isn't given, is the one that makes r positive, and its parts' signs follow that.", "A field E changes the refractive index n by −n³rE/2.", "A direction in square brackets is a lattice vector's.", "The remaining notes are on the crystal's structure and ground state.", "The gap in r²SCAN+rVV10 is typically 20 to 30% too narrow, by our tests."], "caution": "The crystal's structure or ground state is in some doubt; see the notes after the results.", "structure": {"cell": {"a": 7.449, "b": 10.387, "c": 7.616}, "sites": [["Rb", "4a", 0, 0.0733, 0], ["Rb", "4a", 0, 0.3957, 0.2258], ["S", "4a", 0, 0.2949, 0.6869], ["S", "8b", 0.2248, 0.3383, 0.8406]], "relaxed_in": "r²SCAN+rVV10", "starting_structure": "a measured one from the Crystallography Open Database"}, "values": {"largest_r_pm_per_V": 12.2, "largest_n3r_pm_per_V": 90.2, "largest_n3r_over_the_permittivity_along_the_field_pm_per_V": 13.8, "of_the_largest_r": {"light_polarised": "at θ = 33° from z and φ = 0° from x", "field": "at θ = 37° from z and φ = 0° from x", "electrons_part_pm_per_V": 11.8, "ions_part_pm_per_V": 0.33, "clamped_permittivity_along_the_field": 6.61, "vibrations_that_give_most": [{"frequency_cm-1": 447, "part_pm_per_V": 0.97, "kinetic_energy": "100% on S"}, {"frequency_cm-1": 463, "part_pm_per_V": 0.51, "kinetic_energy": "100% on S"}, {"frequency_cm-1": 125, "part_pm_per_V": -0.39, "kinetic_energy": "87% on S and 13% on Rb"}]}, "of_the_largest_n3r": {"light_polarised": "along [101]", "field": "at θ = 42° from z and φ = 0° from x", "refractive_index": 1.966, "r_pm_per_V": 11.9, "electrons_part_pm_per_V": 11.4, "ions_part_pm_per_V": 0.44, "vibrations_that_give_most": [{"frequency_cm-1": 447, "part_pm_per_V": 1.17, "kinetic_energy": "100% on S"}, {"frequency_cm-1": 125, "part_pm_per_V": -0.47, "kinetic_energy": "87% on S and 13% on Rb"}]}, "of_the_largest_n3r_over_the_permittivity": {"light_polarised": "along [101]", "field": "at θ = 28° from z and φ = 0° from x", "refractive_index": 1.966, "r_pm_per_V": 11.5, "electrons_part_pm_per_V": 11.2, "ions_part_pm_per_V": 0.36, "clamped_permittivity_along_the_field": 6.35, "vibrations_that_give_most": [{"frequency_cm-1": 447, "part_pm_per_V": 0.82, "kinetic_energy": "100% on S"}, {"frequency_cm-1": 463, "part_pm_per_V": 0.55, "kinetic_energy": "100% on S"}]}, "r_pm_per_V": {"r33": 11.3, "r51": 7.89, "r13": 6.3, "r42": 1.79, "r23": 1.52}, "electrons_parts_pm_per_V": {"r33": 11.3, "r51": 7.38, "r13": 5.99, "r42": 1.27, "r23": 1.42}, "ions_parts_pm_per_V": {"r33": -0.03, "r51": 0.51, "r13": 0.31, "r42": 0.52, "r23": 0.09}, "refractive_indices_for_light_polarised": {"along a": 2.08, "along b": 1.771, "along c": 1.873}}, "ground_state": {"method": "r²SCAN+rVV10", "program": "dft", "energy_above_hull_meV_per_atom": 0, "magnetic_order": "none"}, "notes_on_the_results": {"notes": ["The electrons' response keeps r²SCAN's own gap, which is about 1.6 eV on its k-mesh, though a mesh can miss the band edges. The cell is clamped, as above its acoustic resonances, so the part that a piezoelectric strain adds is left out.", "The remaining notes are on the crystal's structure and ground state.", "Learned potentials relaxed some other structures of this formula and put them higher, and DFT didn't calculate them, so one may still be lower."]}, "run_times": {"this_property": ["r²SCAN DFPT Raman tensors and χ⁽²⁾ with their ground state (10 atoms, 48 k-points, 100-point k-mesh for the density and further k-points of its own for the field's response): 69 s on 16 vCPUs (AMD EPYC).", "r²SCAN+rVV10 finite-difference Γ-point phonons with their ground state (10 atoms, 60 k-points): 2.4 min on 4 vCPUs (Intel Xeon 6975P-C).", "r²SCAN DFPT permittivity and Born charges with their ground state (10 atoms, 60 k-points, further k-points of its own for the field's response): 21 s on 16 vCPUs (AMD EPYC).", "Together these used 33 vCPU-minutes."]}}